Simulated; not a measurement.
{"formula": "MgCdTe2", "space_group": "R3m", "property": "electric field gradients and quadrupole couplings", "method": {"name": "r²SCAN+rVV10", "program": "dft", "known_error": "In our tests on 74 crystals, 83 quadrupole couplings of various elements lay typically 10% from the measured ones, and within 25% four times in five, though small ones can be far off."}, "notes": ["The gradients are for atoms at rest. Vzz is the tensor's principal value of largest size. A coupling is the size of eQVzz/h, for the isotope's tabulated quadrupole moment Q (Stone, IAEA, INDC(NDS)-0833, 2021). A site's number counts its element's sites in the structure's order.", "Spin–orbit coupling is left out, which can move the gradients at and beside Te. In our tests it moved some heavy elements' by next to nothing, and Bi's in Bi₂Se₃ by over half.", "The remaining notes are on the crystal's structure and ground state.", "The gap in r²SCAN+rVV10 is typically 20 to 30% too narrow, by our tests.", "With spin–orbit coupling a gap in r²SCAN+rVV10 is usually too narrow, so it needn't be nearer the real one than the gap without."], "structure": {"cell": {"a": 4.585, "c": 22.402}, "sites": [["Mg", "3a", 0, 0, 0], ["Cd", "3a", 0, 0, 0.4986], ["Te", "3a", 0, 0, 0.3725], ["Te", "3a", 0, 0, 0.8756]], "relaxed_in": "r²SCAN+rVV10", "starting_structure": "a calculated one from the Alexandria database"}, "values": {"sites": {"Mg": {"Vzz_1e21_V_per_m2": 0.068, "asymmetry": 0.0, "Vzz_axis": "along c (towards a neighbouring Te)", "isotope": "25Mg", "quadrupole_coupling_size_MHz": 0.327, "highest_NQR_line_MHz": 0.098}, "Cd": {"Vzz_1e21_V_per_m2": -0.105, "asymmetry": 0.0}, "Te1": {"Vzz_1e21_V_per_m2": 9.21, "asymmetry": 0.0}, "Te2": {"Vzz_1e21_V_per_m2": -8.88, "asymmetry": 0.0}}}, "ground_state": {"method": "r²SCAN+rVV10", "program": "dft", "energy_above_hull_meV_per_atom": 2, "magnetic_order": "none"}, "run_times": {"this_property": ["r²SCAN+rVV10 single point with electric field gradients (4 atoms, 256 k-points): 18 s on 4 vCPUs (Intel Xeon)."]}}